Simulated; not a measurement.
{"formula": "Ba4PdSn", "space_group": "C2/c", "property": "Bader charges", "method": {"name": "r²SCAN, with Bader's analysis of the density", "program": "our DFT code", "known_error": "In our tests on over 100 crystals, our DFT code's and VASP's mean charges of an element differed by 0.01 e in the median, and by about 0.3 e at most, in perchlorates, where our DFT code's match a calculation with all the electrons."}, "notes": ["Sites are numbered by element in the order of the structure's list, and are given only where an element's atoms differ by 0.05 e or more.", "A Bader charge is not an oxidation state: in a salt it's usually smaller, and in an alloy it also counts how the atoms share the space.", "Our own script averages the atoms' charges, and gives any maximum of the density on a bond between two like atoms of a non-metal or metalloid to those atoms.", "Electrons between the atoms, as in an electride, count as an atom's unless the density has a maximum there.", "The values leave out spin–orbit coupling."], "caution": "The crystal's structure or ground state is in some doubt; see the notes after the results.", "values": {"mean_charges_e": {"Ba": 0.95, "Pd": -1.62, "Sn": -2.18}, "charges_of_unlike_sites_e": {"Ba1": 0.91, "Ba2": 0.99}, "mean_basin_volumes_Å3": {"Ba": 39.9, "Pd": 41.3, "Sn": 64.6}}, "structure": {"cell": {"a": 10.591, "b": 15.698, "c": 7.806, "beta": 125.04}, "sites": [["Ba", "8f", 0.1209, 0.1831, 0.0953], ["Ba", "8f", 0.2181, 0.4497, 0.2812], ["Pd", "4e", 0, 0.0047, 0.25], ["Sn", "4e", 0, 0.634, 0.25]], "relaxed_in": "r²SCAN", "starting_structure": "a calculated one from the Alexandria database"}, "ground_state": {"method": "r²SCAN", "program": "our DFT code", "energy_above_hull_meV_per_atom": 86, "magnetic_order": "ferromagnetic", "kind_of_order_is_decided_in_this_method": false}, "notes_on_the_results": {"notes": ["The remaining notes are on the crystal's structure and ground state.", "The magnetic order is undecided, since a rougher run with opposed spins, which are slight within the atomic spheres, ended near or below parallel spins and wasn't followed up. DFT often gives a metal weak moments that the real one lacks, so this one's may not be real."]}, "run_times": {"this_property": ["Our DFT code, r²SCAN single point with Bader charges (12 atoms, 168 k-points, spin-polarised): 88 s on 16 vCPUs (AMD EPYC)."]}}